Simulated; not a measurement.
{"formula": "Sr11(CN2)2N6", "space_group": "P4_2/mnm", "property": "band gap", "method": {"name": "HSE06, without phonons or spin–orbit coupling, but for the values that name the coupling", "program": "dft", "known_error": "In our tests on 150 semiconductors to which it gave 1 to 4 eV, HSE06 missed the measured gap by 0.3 eV on average, and was up to about 1 eV too narrow in ionic ones."}, "values": {"band_gap_eV": 1.35, "gap_type": "direct", "valence_top_at": "Γ", "conduction_bottom_at": "Γ", "least_direct_gap_eV": 1.35, "band_gap_with_spin_orbit_eV": 1.35}, "structure": {"cell": {"a": 15.372, "c": 3.868}, "sites": [["Sr", "2a", 0, 0, 0], ["Sr", "4f", 0.1705, 0.1705, 0], ["Sr", "8i", 0.1185, 0.6118, 0], ["Sr", "8i", 0.2948, 0.4795, 0], ["C", "4g", 0.1813, 0.8187, 0], ["N", "4g", 0.1244, 0.8756, 0], ["N", "4g", 0.2379, 0.7621, 0], ["N", "4g", 0.4087, 0.5913, 0], ["N", "8i", 0.0328, 0.31, 0]], "relaxed_in": "r²SCAN", "starting_structure": "a calculated one from the Materials Project"}, "ground_state": {"method": "r²SCAN", "program": "dft", "energy_above_hull_meV_per_atom": 0, "band_gap_eV": 0.87, "magnetic_order": "none"}, "notes_on_the_results": {"notes": ["Spin–orbit coupling doesn't change the gap in r²SCAN on this structure, and so is taken not to change HSE06's."]}, "run_times": {"this_property": ["HSE06 single point with band energies (46 atoms, 6 k-points, bands at 5 k-points): 38 s on 32 vCPUs (AMD EPYC).", "r²SCAN+SOC single point with band energies (46 atoms, 16 k-points, with a search for the band edges over many further k-points): 53 s on 16 vCPUs (AMD EPYC).", "Together these used 34 vCPU-minutes.", "Of these, the runs added for a study of the band edges with spin–orbit coupling (methods run: r²SCAN+SOC) used 14 vCPU-minutes.", "A calculation may also rest on runs that weren't added for it."]}}